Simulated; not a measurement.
{"formula": "AgCu2PS4", "space_group": "Pmn2_1", "property": "point defect", "of": {"defect": "Mg on Cu's site"}, "method": {"name": "DD-RSH-CAM supercell at one k-point, with the atoms held where r²SCAN left them after a search in PBEsol, and corrected for its size", "program": "VASP 6.6.1, with our DFT code for the band gap and the permittivities, and pydefect 0.10.1 for the correction", "known_error": "Seventeen donors' levels were 0.19 eV from measured ones on average, but the six deeper than 0.1 eV were 0.4 off and the worst 1.7."}, "notes": ["Charges from +1 to −1 were calculated, in a supercell of 64 atoms whose images lie 11.6 Å apart. There, at one mean-value k-point, away from Γ, VASP relaxed ten defect structures with PBEsol, and then, with r²SCAN, the best at each charge that the defect held. A relaxation stops, often at its first step in the second functional, once it is predicted to gain under 4 meV more in the first or 8 meV in the second, and that gain is counted. One that runs out of steps may have up to 50 meV left. The size correction (after Kumagai and Oba) uses a static permittivity of 9.3 to 9.8 by axis.", "This Mg has its usual valence at a charge of +1, so at −1 the last electrons may be trapped on the host's atoms beside it, or lie in its own 3s shell. Only the nearest neighbours are listed, so longer bonds may be left out.", "The remaining notes are on the crystal's structure and ground state.", "r²SCAN puts Cu's and Ag's filled d levels too high, so such a compound's gap is typically 0.6 to 1.1 eV too narrow, and can close."], "caution": "Some of these results are doubtful; see the notes after them.", "structure": {"cell": {"a": 7.634, "b": 6.267, "c": 6.176}, "sites": [["Ag", "2a", 0, 0.1481, 0], ["Cu", "4b", 0.2486, 0.3189, 0.501], ["P", "2a", 0, 0.813, 0.5087], ["S", "2a", 0, 0.1344, 0.5936], ["S", "2a", 0, 0.7789, 0.1741], ["S", "4b", 0.2204, 0.6624, 0.6334]], "relaxed_in": "r²SCAN", "starting_structure": "a calculated one from the Materials Project"}, "values": {"host_band_gap_eV": 2.86, "stable_charges": [1, -1], "further_charges_may_be_stable": true, "transition_levels": [{"charges": "+1/-1", "above_valence_band_eV": 2.47, "below_conduction_band_eV": 0.39}]}, "ground_state": {"method": "r²SCAN", "program": "our DFT code", "energy_above_hull_meV_per_atom": 0, "magnetic_order": "none"}, "notes_on_the_results": {"notes": ["VASP then ran DD-RSH-CAM on three of the defect's structures and on the perfect cell, with the atoms held. Those are the states that were stable in r²SCAN or might become so, and the hybrid hasn't tested any other charge. The valence-band top is the perfect cell's highest level, moved by r²SCAN's step from its k-point to the true top, and the gap of 2.9 eV is DD-RSH-CAM's by our DFT code. DD-RSH-CAM's share of exact exchange falls from 100% at short range to 13% at long range, which is the inverse of the crystal's electronic permittivity, and is half way between at 0.4 Å. In our tests DD-RSH-CAM gives Cu₂O its measured gap, but makes those of CuCl, CuBr and CuI 0.5 to 0.8 eV too wide.", "As the Fermi level rises through the gap, the defect's charge goes from +1 to −1. (+1/−1) lies 2.47 eV above the valence-band top and 0.39 eV below the conduction-band bottom. It takes more than one electron at once, but there the charge 0 lies 0.10 eV higher, so near that a negative U isn't shown.", "Counting from the valence-band top, the study from r²SCAN's energies, in HSE06's gap of 2.4 eV, has (+1/−1) at 1.98 eV. That puts (+1/−1) 0.44 eV below HSE06's conduction-band bottom.", "At a charge of +1, it has 4 S at 2.40 to 2.43 Å, where Cu had 4 S at 2.28 to 2.31 Å. At a charge of −1, it has 4 S at 2.31 to 2.48 Å, where Cu had 4 S at 2.28 to 2.31 Å, and one S atom has moved 0.7 Å off its site.", "At a charge of −1, DD-RSH-CAM leaves a force of 0.9 eV/Å, net of any in the perfect cell, on an atom, so that state might gain up to some tenths of an eV by relaxing."]}, "run_times": {"this_property": ["Our DFT code, r²SCAN DFPT permittivity and Born charges with their ground state (16 atoms, 54 k-points, 54-point k-mesh for the density and further k-points of its own for the field's response): 50 s on 16 vCPUs (AMD EPYC).", "Our DFT code, RPA@r²SCAN dielectric matrix at one q-point with its ground state (16 atoms, 2 k-points, 1,233 empty bands, 150 eV screening cutoff): 27 s on 16 vCPUs (AMD EPYC).", "Our DFT code, DD-RSH-CAM single point (16 atoms, 36 k-points): 69 s on 16 vCPUs (AMD EPYC).", "Our DFT code, DD-RSH-CAM's screened stand-in single point with band energies (16 atoms, 36 k-points, bands at 4 k-points): 2.5 min on 16 vCPUs (AMD EPYC).", "Our DFT code, r²SCAN single point (16 atoms, 36 k-points): 14 s on 4 vCPUs (AMD EPYC).", "Our DFT code, HSE06 single point with band energies (16 atoms, 36 k-points, bands at 4 k-points): 96 s on 16 vCPUs (AMD EPYC).", "Our DFT code, r²SCAN single point with band energies (16 atoms, 64 k-points, bands at 4 k-points): 18 s on 4 vCPUs (AMD EPYC).", "Our DFT code, r²SCAN DFPT Γ-point phonons, permittivity and Born charges with their ground state (16 atoms, 54 k-points, 54-point k-mesh for the density and further k-points of its own for the field's response): 81 s on 16 vCPUs (AMD EPYC).", "pydefect, finite-size charge corrections, 17 runs: 2 to 3 s each on 4 vCPUs, summing to 36 s.", "Its runs, timed or not, include those on the perfect crystal, and the semilocal search for the defect's structures."]}}